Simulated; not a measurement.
{"property": "hyperfine couplings of a paramagnetic defect, as ESR and ENDOR would see them", "host": "zinc-blende GaAs", "formula": "GaAs", "defect": "N on a site of As next to an interstitial H", "symbol": "N_As–H_i", "charge": 0, "spin_S": "1/2", "method": "Every coupling is calculated by DFT, and not measured, in the plane-wave PAW program VASP 6.6.1 (a patched build), with the tensors as in Szász, Hornos, Marsman and Gali (Phys. Rev. B 88, 075202). Each is under its method's name: the screened hybrid HSE06; DD-PBE0, an unscreened hybrid with a share of 1/ε∞ = 0.086 of exact exchange (with ε∞ from r²SCAN in our DFT code); the meta-GGA r²SCAN; or the GGA PBEsol. With less exact exchange a trapped carrier tends to spread further. The cell has 216 sites, on r²SCAN's lattice from our DFT code, with one mean-value k-point, a cutoff of 400 eV and the PAW files As_GW, Ga_GW, H and N. The starting structure and the spin came from an earlier search over sites, shapes and spins, in r²SCAN and HSE06 in our DFT code. HSE06 relaxed it at that spin, aiming at forces under 0.05 eV/Å. Each method was then made self-consistent at that one structure and spin, from HSE06's orbitals. To show the one k-point's error, which is probably smaller in the hybrids, PBEsol was also run on a 2×2×2 Monkhorst–Pack mesh. The contact term includes VASP's perturbative term for the core's polarisation at N, which VASP finds with a GGA's potential in every method. It leaves out the frozen core's polarisation at As and Ga. No quadrupole coupling is given for Ga, as the field gradient there depends too much on the PAW file or on spin–orbit coupling. The calculation is scalar-relativistic, with no spin–orbit coupling, and so has no g shift and no orbital term. It has no vibrations either. Nuclear spins, moments and abundances are from EasySpin's table, after Stone (IAEA INDC(NDS)-0658 and 0650).", "lab_check": "For nuclei other than transition-metal guests' own, the method passed its check against 73 measured couplings of 45 centres: HSE06's median error in a coupling's size was 7%, with 65 within 30%. DD-PBE0's was 7%, r²SCAN's 10% and PBEsol's 19%. HSE06's median error in 16 measured quadrupole couplings' sizes was 8%, and 58 of 71 centres had the point group of their source's model. Signs weren't checked, and many of the measured values were read from abstracts or from others' tables. Another 8 measured centres have no finished calculation.", "known_error": "In tests in HSE06 on a few centres, the largest coupling of the atom with the most spin changed by up to 7% in a cell twice as large (5 centres, in SiC, AlN, Si₃N₄ and HfO₂), by up to 3% with a higher cutoff and finer grids (9 centres), and by under 1% when relaxed further (10). In the first two of those tests, weaker couplings changed by up to 11% and 6%. All of those were at the Γ point. For five more centres in smaller cells of InGaZnO₄, In₂O₃ and ZnO, three of them at a mean-value point, the higher cutoff and finer grids changed none by over 4%. In narrower gaps the spin reaches further, and the errors are larger: for Se⁺ in Si, in PBEsol, 512 sites on a mesh changed the nearest Si's coupling by about 20%, and a weaker one by over a factor of two. Each PAW file was tested on a few small radicals or free ions, against all-electron X2C in PySCF in the same functional, with the coupling's operator by our own code. Each isotope below has VASP's error in a for the worst test with s-like spin, and for the worst with pure p or d spin, whose a comes from polarisation alone, where there was such a test. Those errors are percentages of the all-electron HSE06 value, and a positive one lies on the side away from zero. With p or d spin, much of r²SCAN's and PBEsol's difference from HSE06 in a is this error in the core's treatment, so b and the atoms' spins compare the functionals more fairly. The field gradients weren't tested in that way. Quadrupole couplings of B, Zn, Ga, Ge and In may be somewhat off. Searching 61 defects again, with three times the random moves, found a lower state at 7 of their 183 stable charges (4%).", "definitions": "Couplings are for H = S·A·I, with the state's whole spin S, and include the sign of the isotope's magnetic moment. The isotropic part a is the contact term. The axial part b is half of the dipolar principal value of largest size, so an axial tensor has a + 2b along its axis and a − b across it. At g = 2, 28.0 MHz splits a line by 1 mT. Vzz is the electric field gradient's principal value of largest size, and η is |Vxx − Vyy|/|Vzz|. In the methods other than HSE06, b and Vzz are from the principal values whose axes lie nearest to HSE06's. An atom's spin is the net spin, in electrons, of all the space that is nearer to it than to any other atom, so a vacancy's is shared among its neighbours. The parts by angular momentum are those within its PAW sphere, which misses much of a diffuse orbital and can take in some of a neighbour's. Places are in Å from the defect's middle. They and the axes are in the Cartesian frame of the primitive cell below. A small v is a vacancy.", "structure_in_HSE06": {"in_words": "One H lies between the sites, with 1 N at 1.04 Å and 4 Ga at 2.19 to 2.45 Å. One N lies 0.56 Å from a 4-fold site of As, with 1 H at 1.04 Å and 3 Ga at 2.05 Å. Those two atoms are 1.04 Å apart.", "atoms_as_element_x_y_z_spin": ["H -0.30 -0.30 -0.30 0.20", "N 0.30 0.30 0.30 0.07", "Ga 1.32 1.32 -1.15 0.01", "Ga -1.15 1.32 1.33 0.01", "Ga 1.32 -1.15 1.33 0.01", "Ga -1.56 -1.57 -1.56 0.32"]}, "spin_on_all_atoms_by_element": {"HSE06": {"As": 0.26, "Ga": 0.47, "H": 0.2, "N": 0.07}, "DD-PBE0": {"As": 0.28, "Ga": 0.47, "H": 0.18, "N": 0.06}, "r²SCAN": {"As": 0.27, "Ga": 0.47, "H": 0.19, "N": 0.08}, "PBEsol": {"As": 0.3, "Ga": 0.47, "H": 0.17, "N": 0.06}, "PBEsol on the mesh": {"As": 0.3, "Ga": 0.47, "H": 0.17, "N": 0.06}}, "isotopes": {"¹⁴N": {"I": "1", "γ/2π_MHz/T": 3.078, "Q_barn": 0.02044, "natural_abundance_percent": 99.632, "tests_on_radicals": {"with s-like spin": {"all_electron_a_in_HSE06_MHz": 127, "VASP's_error_percent": {"HSE06": 2, "r²SCAN": 13, "PBEsol": 5}}, "with pure p spin": {"all_electron_a_in_HSE06_MHz": 26.2, "VASP's_error_percent": {"HSE06": 6, "r²SCAN": 67, "PBEsol": 22}}, "VASP's_error_in_b_in_HSE06_percent": 3}}, "¹H": {"I": "1/2", "γ/2π_MHz/T": 42.577, "natural_abundance_percent": 99.9885, "tests_on_radicals": {"with s-like spin": {"all_electron_a_in_HSE06_MHz": 1440, "VASP's_error_percent": {"HSE06": 0, "r²SCAN": 1, "PBEsol": 0}}}}, "⁶⁹Ga": {"I": "3/2", "γ/2π_MHz/T": 10.248, "Q_barn": 0.171, "natural_abundance_percent": 60.108, "tests_on_radicals": {"with s-like spin": {"all_electron_a_in_HSE06_MHz": 1783, "VASP's_error_percent": {"HSE06": 1, "r²SCAN": -4, "PBEsol": 1}}, "with pure p spin": {"all_electron_a_in_HSE06_MHz": -310, "VASP's_error_percent": {"HSE06": 6, "r²SCAN": 39, "PBEsol": 2}}, "VASP's_error_in_b_in_HSE06_percent": 3}}, "⁷⁵As": {"I": "3/2", "γ/2π_MHz/T": 7.315, "Q_barn": 0.314, "natural_abundance_percent": 100.0, "tests_on_radicals": {"with s-like spin": {"all_electron_a_in_HSE06_MHz": 1127, "VASP's_error_percent": {"HSE06": 2, "r²SCAN": -3, "PBEsol": 3}}, "with pure p spin": {"all_electron_a_in_HSE06_MHz": -25.0, "VASP's_error_percent": {"HSE06": 43, "r²SCAN": 218, "PBEsol": -30}}, "VASP's_error_in_b_in_HSE06_percent": 1}}}, "about_the_shells": "No symmetry was imposed on the runs. The approximate point group has those of the crystal's operations that keep the nearby atoms within 0.07 Å (0.2 Å in a flexible network, if its bonds match), and the main spins and their couplings within 15%, in HSE06 or on a mesh if one was run. Spins and tensors are averaged over it, since the supercell and its k-point often have less symmetry than the defect. Where they split like nuclei by more than that, the group found is too low. A shell is the nuclei of one element that lie about as far from the defect's middle and whose principal values match within about 5% of the largest, by symmetry or by chance. Its values are their mean, and its place, neighbours and axis are those of one of them. Only the defect's own atoms, those with the most spin and the most strongly coupled are given, and none that lies nearly as close to the defect's image in the next cell. The values are for one frozen structure, whose spin can be gathered on fewer atoms than ESR finds. A real centre that hops or tunnels between like distortions shows their average, and one on another of the host's sites may differ.", "approximate_point_group": "C3v", "shells": [{"nucleus": "¹⁴N", "count": 1, "role": "the defect's own", "place_Å": "0.30 0.30 0.30", "from_the_nearest_atom_with_the_most_spin_Å": 3.23, "neighbours": "1 H at 1.04 Å and 3 Ga at 2.05 Å", "spin_on_each_atom": {"HSE06": 0.069, "DD-PBE0": 0.064, "r²SCAN": 0.076, "PBEsol": 0.059, "PBEsol on the mesh": 0.06}, "spin_in_its_sphere_in_HSE06": {"s": 0.016, "p": 0.046}, "isotropic_a_MHz": {"HSE06": 48.8, "DD-PBE0": 49.9, "r²SCAN": 50.0, "PBEsol": 51.1, "PBEsol on the mesh": 50.2}, "core's_part_of_a_in_HSE06_MHz": -2.75, "axial_b_MHz": {"HSE06": 3.66, "DD-PBE0": 3.27, "r²SCAN": 3.86, "PBEsol": 2.78, "PBEsol on the mesh": 2.92}, "principal_values_in_HSE06_MHz": [56.1, 45.2, 45.2], "axis_of_b_in_HSE06": "0.58 0.58 0.58", "quadrupole_coupling_eQVzz/h_MHz": {"HSE06": -0.13, "DD-PBE0": -0.05, "r²SCAN": -0.07, "PBEsol": -0.09, "PBEsol on the mesh": -0.09}, "η_in_HSE06": 0.0}, {"nucleus": "¹H", "count": 1, "role": "the defect's own", "place_Å": "-0.30 -0.30 -0.30", "from_the_nearest_atom_with_the_most_spin_Å": 2.19, "neighbours": "1 N at 1.04 Å", "spin_on_each_atom": {"HSE06": 0.199, "DD-PBE0": 0.184, "r²SCAN": 0.187, "PBEsol": 0.17, "PBEsol on the mesh": 0.172}, "spin_in_its_sphere_in_HSE06": {"s": -0.006, "p": 0.014}, "isotropic_a_MHz": {"HSE06": -28.2, "DD-PBE0": -19.1, "r²SCAN": -28.6, "PBEsol": -11.8, "PBEsol on the mesh": -12.1}, "axial_b_MHz": {"HSE06": 21.9, "DD-PBE0": 19.7, "r²SCAN": 23.2, "PBEsol": 17.5, "PBEsol on the mesh": 17.8}, "principal_values_in_HSE06_MHz": [-50.2, -50.2, 15.6], "axis_of_b_in_HSE06": "0.58 0.58 0.58"}, {"nucleus": "⁶⁹Ga", "count": 1, "role": "the one with the most spin in HSE06", "place_Å": "-1.56 -1.57 -1.56", "neighbours": "1 H at 2.19 Å and 3 As at 2.43 Å", "spin_on_each_atom": {"HSE06": 0.318, "DD-PBE0": 0.288, "r²SCAN": 0.305, "PBEsol": 0.259, "PBEsol on the mesh": 0.261}, "spin_in_its_sphere_in_HSE06": {"s": 0.081, "p": 0.245, "d": 0.003}, "isotropic_a_MHz": {"HSE06": 1227, "DD-PBE0": 1067, "r²SCAN": 1162, "PBEsol": 913, "PBEsol on the mesh": 916}, "axial_b_MHz": {"HSE06": 100, "DD-PBE0": 91.6, "r²SCAN": 100, "PBEsol": 81.8, "PBEsol on the mesh": 82.5}, "principal_values_in_HSE06_MHz": [1428, 1126, 1126], "axis_of_b_in_HSE06": "0.58 0.58 0.58"}, {"nucleus": "⁶⁹Ga", "count": 3, "place_Å": "-4.32 -4.32 -1.46", "from_the_nearest_atom_with_the_most_spin_Å": 3.9, "neighbours": "4 As at 2.44 to 2.45 Å", "spin_on_each_atom": {"HSE06": 0.026, "DD-PBE0": 0.026, "r²SCAN": 0.025, "PBEsol": 0.025, "PBEsol on the mesh": 0.025}, "spin_in_its_sphere_in_HSE06": {"s": 0.008, "p": 0.011, "d": 0.004}, "isotropic_a_MHz": {"HSE06": 124, "DD-PBE0": 127, "r²SCAN": 126, "PBEsol": 124, "PBEsol on the mesh": 125}, "axial_b_MHz": {"HSE06": 5.66, "DD-PBE0": 5.37, "r²SCAN": 6.06, "PBEsol": 4.91, "PBEsol on the mesh": 4.89}, "principal_values_in_HSE06_MHz": [136, 120, 118], "axis_of_b_in_HSE06": "0.44 0.44 0.78"}, {"nucleus": "⁷⁵As", "count": 3, "place_Å": "-2.91 -0.05 -2.90", "from_the_nearest_atom_with_the_most_spin_Å": 2.43, "neighbours": "4 Ga at 2.43 to 2.45 Å", "spin_on_each_atom": {"HSE06": 0.05, "DD-PBE0": 0.05, "r²SCAN": 0.049, "PBEsol": 0.047, "PBEsol on the mesh": 0.048}, "spin_in_its_sphere_in_HSE06": {"s": 0.003, "p": 0.018, "d": 0.003}, "isotropic_a_MHz": {"HSE06": 68.5, "DD-PBE0": 60.2, "r²SCAN": 75.1, "PBEsol": 52.3, "PBEsol on the mesh": 49.9}, "axial_b_MHz": {"HSE06": 14.3, "DD-PBE0": 14.1, "r²SCAN": 14.6, "PBEsol": 13.2, "PBEsol on the mesh": 13.3}, "principal_values_in_HSE06_MHz": [97.1, 56.4, 52.1], "axis_of_b_in_HSE06": "0.64 -0.41 0.64", "quadrupole_coupling_eQVzz/h_MHz": {"HSE06": 6.36, "DD-PBE0": 8.86, "r²SCAN": 7.17, "PBEsol": 11.7, "PBEsol on the mesh": 11.8}, "η_in_HSE06": 0.21}, {"nucleus": "⁷⁵As", "count": 3, "place_Å": "-5.72 -0.03 -5.71", "from_the_nearest_atom_with_the_most_spin_Å": 6.08, "neighbours": "4 Ga at 2.45 Å", "spin_on_each_atom": {"HSE06": 0.019, "DD-PBE0": 0.02, "r²SCAN": 0.02, "PBEsol": 0.02, "PBEsol on the mesh": 0.02}, "spin_in_its_sphere_in_HSE06": {"s": 0.003, "p": 0.009}, "isotropic_a_MHz": {"HSE06": 54.5, "DD-PBE0": 58.3, "r²SCAN": 58.2, "PBEsol": 62.5, "PBEsol on the mesh": 63.1}, "axial_b_MHz": {"HSE06": 6.07, "DD-PBE0": 6.27, "r²SCAN": 6.54, "PBEsol": 6.13, "PBEsol on the mesh": 6.28}, "principal_values_in_HSE06_MHz": [66.7, 49.0, 47.9], "axis_of_b_in_HSE06": "0.59 -0.54 0.59", "quadrupole_coupling_eQVzz/h_MHz": {"PBEsol": -2.87, "PBEsol on the mesh": -1.77}, "η_in_HSE06": 0.55}, {"nucleus": "⁷⁵As", "count": 3, "place_Å": "5.64 -0.02 5.65", "from_the_nearest_atom_with_the_most_spin_Å": 10.3, "neighbours": "4 Ga at 2.45 to 2.46 Å", "spin_on_each_atom": {"HSE06": 0.002, "DD-PBE0": 0.002, "r²SCAN": 0.002, "PBEsol": 0.003, "PBEsol on the mesh": 0.003}, "isotropic_a_MHz": {"PBEsol": 13.2, "PBEsol on the mesh": 10.5}, "axial_b_MHz": {"HSE06": 0.23, "DD-PBE0": 0.31, "r²SCAN": 0.3, "PBEsol": 0.4, "PBEsol on the mesh": 0.54}, "principal_values_in_HSE06_MHz": [6.85, 6.28, 6.04], "axis_of_b_in_HSE06": "0.58 -0.57 0.58", "quadrupole_coupling_eQVzz/h_MHz": {"PBEsol": 2.06, "PBEsol on the mesh": 0.87}, "η_in_HSE06": 0.37}, {"nucleus": "⁷⁵As", "count": 6, "place_Å": "-5.66 -0.02 5.62", "from_the_nearest_atom_with_the_most_spin_Å": 8.4, "neighbours": "4 Ga at 2.45 to 2.48 Å", "spin_on_each_atom": {"HSE06": 0.001, "DD-PBE0": 0.001, "r²SCAN": 0.001, "PBEsol": 0.002, "PBEsol on the mesh": 0.002}, "isotropic_a_MHz": {"HSE06": 3.59, "DD-PBE0": 5.52, "r²SCAN": 4.29, "PBEsol": 8.31, "PBEsol on the mesh": 9.33}, "axial_b_MHz": {"HSE06": 0.31, "DD-PBE0": 0.39, "r²SCAN": 0.35, "PBEsol": 0.45, "PBEsol on the mesh": 0.37}, "principal_values_in_HSE06_MHz": [4.21, 3.32, 3.25], "axis_of_b_in_HSE06": "-0.54 -0.22 0.82", "quadrupole_coupling_eQVzz/h_MHz": {"HSE06": 10.8, "DD-PBE0": 11.0, "r²SCAN": 11.2, "PBEsol": 11.1, "PBEsol on the mesh": 10.0}, "η_in_HSE06": 0.23}], "agreement_between_methods": {"about": "Each is against HSE06. The overlap is 1 − Σ|s − s′|/Σ(|s| + |s′|) over all atoms, and is 1 where their spins are the same. The counts and the mean are over the shells above that have a principal value of 5 MHz or more in HSE06, and the mean is of the changes' sizes, in the principal value whose axis lies nearest to that of HSE06's largest.", "DD-PBE0": {"overlap_of_the_atoms'_spins": 0.95, "shells_with_the_same_sign_of_a": "7 of 7", "same_strongest_shell": true, "mean_change_in_the_largest_principal_value_percent": 14}, "r²SCAN": {"overlap_of_the_atoms'_spins": 0.97, "shells_with_the_same_sign_of_a": "7 of 7", "same_strongest_shell": true, "mean_change_in_the_largest_principal_value_percent": 8}, "PBEsol": {"overlap_of_the_atoms'_spins": 0.89, "shells_with_the_same_sign_of_a": "7 of 7", "same_strongest_shell": true, "mean_change_in_the_largest_principal_value_percent": 29}}, "host_crystal": {"space_group": "F-43m", "primitive_cell_Å": ["2.8340 -2.8341 0.0000", "-2.8340 0.0000 -2.8340", "2.8340 2.8341 0.0000"], "supercell_matrix": [[3, 6, 3], [3, 0, 3], [3, 0, -3]], "nearest_image_Å": 17}, "run_times": ["a rough start in PBEsol or PBEsol+U, an HSE06 relaxation, and the couplings in HSE06 and then in the three other methods, and in PBEsol on a mesh, in VASP (217 atoms): 9,032 s on 32 vCPUs (AMD EPYC)."]}